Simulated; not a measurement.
{"formula": "ZrNiGa2", "space_group": "Cmcm", "property": "orbital make-up of the electronic states", "method": {"name": "r²SCAN, with Löwdin's projections of the states", "program": "our DFT code", "known_error": "In our tests on 61 crystals, our DFT code and VASP agreed within 0.05 eV on a centre and 1 point on a share nine times in ten, but another choice of orbitals often changes a share by 10 to 60% of itself, and typically moves a centre by 0.1 eV, or by 0.3 for an early metal's d and 0.7 for a metal's p."}, "notes": ["Our DFT code projects the states on free atoms' orbitals, made orthogonal by Löwdin's method, and our own script averages over energy, so counts and shares are approximate.", "A shell's centre is the mean energy of the middle 80% of its filled states, over all its element's atoms, and its marks are the means around their 10% and 90% points. Its count includes its share of the bonds, so a formally empty shell has one too.", "Energies are from the Fermi level, and states are counted down to −12 eV, or −17 for Zr 4d, Ga 4s and Ga 4p. A shell may have gaps between its marks, so its centre is a mean and needn't be a level. Weight in a distant band can pull a mark far out, and the centre too.", "Densities of states are of both spins, and are converged to about 5%, except beside narrow peaks and in dips. Those at the Fermi level are averaged over about 0.1 eV, so beside a steep edge they take in its tail.", "The rest of the states lies in shells that aren't named, such as most elements' outer s, or in no orbital, as between the atoms. Most metals' empty p shells aren't projected on, so their neighbours' counts and shares take in part of that weight."], "structure": {"cell": {"a": 4.06, "b": 9.566, "c": 6.295}, "sites": [["Zr", "4c", 0, 0.0769, 0.25], ["Ni", "4c", 0, 0.7932, 0.25], ["Ga", "8f", 0, 0.3671, 0.0503]], "relaxed_in": "r²SCAN", "starting_structure": "a calculated one from the Alexandria database"}, "values": {"filled_shells": {"Zr 4d": {"electrons_per_atom": 3.1, "centre_eV": -2.64, "lower_mark_eV": -6.7, "upper_mark_eV": -0.7}, "Ni 3d": {"electrons_per_atom": 8.8, "centre_eV": -2.52, "lower_mark_eV": -3.7, "upper_mark_eV": -1.4}, "Ga 4s": {"electrons_per_atom": 1.1, "centre_eV": -7.5, "lower_mark_eV": -10.1, "upper_mark_eV": -3.3}, "Ga 4p": {"electrons_per_atom": 2.4, "centre_eV": -3.77, "lower_mark_eV": -8.1, "upper_mark_eV": -1.2}}, "states_at_the_fermi_level_per_eV_per_atom": 0.48, "mean_states_per_eV_per_atom_in_ranges_from_the_fermi_level": {"−1.5 to 0 eV": 0.46, "−0.3 to 0 eV": 0.27, "0 to 0.3 eV": 0.64, "0 to 1.5 eV": 0.55}, "shares_at_the_fermi_level_percent": {"Zr 4d": 48, "Ni 3d": 28, "Ga 4p": 17, "Ga 4s": 3, "the rest": 4}, "states_at_the_fermi_level_per_eV_per_atom_of_its_element": {"Zr 4d": 0.93, "Ni 3d": 0.54, "Ga 4s": 0.03, "Ga 4p": 0.17}}, "ground_state": {"method": "r²SCAN", "program": "our DFT code", "energy_above_hull_meV_per_atom": 0, "magnetic_order": "none"}, "notes_on_the_results": {"notes": ["Within 1.5 eV of the Fermi level the density of states, per eV and atom and averaged over about 0.1 eV, is highest (0.95) at the lower end of that range. Within 1.5 eV of the Fermi level it is lowest (0.16) at −0.35 eV."]}, "run_times": {"this_property": ["Our DFT code, r²SCAN single point with density of states (8 atoms, 600 k-points, 3,564-point k-mesh for the density of states): 29 s on 16 vCPUs (AMD EPYC)."]}}